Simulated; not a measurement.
{"formula": "FePt", "space_group": "P4/mmm", "property": "a calculation that gave no result", "of": {"calculation": "a search for hops corrected by DFT", "settings": {"ion": "Fe", "by": "vacancy", "directions": 1}}, "method": {"name": "a search for hops corrected by DFT, for the crystal as relaxed in r²SCAN", "program": "UPET 0.3.1, and the DFT code"}, "notes": ["The remaining notes are on the crystal's structure and ground state.", "r²SCAN can give a metal moments that are too large, or that the real one lacks, and can choose the wrong order."], "structure": {"cell": {"a": 2.732, "c": 3.726}, "sites": [["Fe", "1a", 0, 0, 0], ["Pt", "1d", 0.5, 0.5, 0.5]], "relaxed_in": "r²SCAN", "starting_structure": "a measured one from the Crystallography Open Database"}, "ground_state": {"method": "r²SCAN", "program": "dft", "energy_above_hull_meV_per_atom": 0, "magnetic_order": "ferromagnetic"}, "notes_on_the_results": {"notes": ["No barrier is given for Fe by vacancies, since one candidate hop's saddle wasn't reached or wasn't sought, and the learned potential's rough energy halfway along it leaves open that this hop gives a lower path. The search ran in the learned potential PET-OMat, in a supercell of 64 atoms that repeats every 10.7 Å, with the crystal's lattice held. The vacancy is neutral, since the crystal is a metal. Energies are counted from the vacancy's lowest form, and the potential's values, in the same supercell, are in brackets. Those come from structures that the potential relaxed and DFT didn't. The hop calculated in r²SCAN is one of 2.73 Å along a, with its saddle at 0.67 eV (1.19). For the lowest vacancy, DFT's energy is that of a structure which the potential relaxed and DFT didn't. The potential's own energies, on structures that it relaxed and DFT didn't, give 1.19 eV in this supercell. Taken as they stand, DFT's give a path in the ab plane at 0.67 eV. That figure fails a check, so it may be far off, and doesn't count as a value. For such a defect a potential can be much farther from DFT than for a simple ion in a salt. In the supercell the potential has 1.19 eV for the saddle that limits its own easiest path, and on the same structures, with no atom moved, a second potential, MACE-MPA-0, has 1.20 eV."]}, "run_times": {"this_calculation": ["The learned potential PET-OMat, relaxations and nudged elastic bands for a vacancy's hops (63 atoms, at least 4 paths, minima and saddles relaxed again with 255 atoms): 11 min on 16 vCPUs (AMD EPYC).", "The learned potential PET-OMat, finite-difference Hessian to precondition DFT's steps, 2 runs (63 atoms): 38 s each on 4 vCPUs (AMD EPYC).", "r²SCAN single point, 4 runs (63 atoms, 75 k-points, spin-polarised): 6.6 to 13 min each on 16 vCPUs (AMD EPYC), summing to 39 min.", "Together these used 13 vCPU-hours."]}}